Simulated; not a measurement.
{"formula": "Ga7AlP8", "space_group": "F-43m", "property": "thermal expansion", "method": {"name": "the quasi-harmonic approximation to first order (Grüneisen's relation), by finite displacements in r²SCAN", "program": "The DFT code for the forces and stresses, with our own scripts for the phonons and their sums", "known_error": "In our test of r²SCAN on 31 insulators without moments, mostly simple and all bonded in three dimensions, the mean coefficient near 300 K was typically 9% from the measured one, and nine in ten were within 20%."}, "notes": ["The phonons are frozen waves at 3 special wavevectors, in supercells of up to 64 atoms, with the crystal pulled and pushed by up to 0.8%.", "The modes and the stiffness are kept as at 0 K, so above 300 K a real crystal's coefficient usually rises further than these do.", "The full quasi-harmonic approximation, which lets the crystal soften as it swells and here, as a simplification, takes each frequency as a straight line in the strain, tends to overshoot in insulators.", "The listed modes are at the volume of 0 K, and their Grüneisen parameters are for pressure from all sides. A single mode's is less sure than a group's, above all at a low frequency.", "Left out are defects, melting and other changes of phase, and any anharmonicity beyond the modes' shift with strain.", "A mean coefficient is over the directions, and at one temperature unless a range is named. The bulk moduli are Reuss's bound. Those at 0 and 300 K are the static lattice's at those temperatures' volumes, so they have only the softening that comes from swelling. The modes are grouped by frequency, and their Grüneisen parameters are weighted by heat capacity. Those, the thermal pressures and any compliances are at the volume of 0 K with zero-point motion, and the mean coefficient is the thermal pressure over three times the modulus there.", "Wavevectors q are in the reciprocal axes of the conventional cell.", "The remaining notes are on the crystal's structure and ground state.", "The gap in r²SCAN is typically 20 to 30% too narrow, by our tests."], "values": {"mean_linear_expansion_at_300_K_1e-6_per_K": 5.1, "mean_linear_expansion_by_temperature_1e-6_per_K": {"100 K": 1.3, "200 K": 3.9, "300 K": 5.1, "400 K": 5.6, "500 K": 5.9, "700 K": 6.1, "1000 K": 6.2, "1300 K": 6.3}, "mean_linear_expansion_from_300_to_1000_K_1e-6_per_K": 6.0, "fully_quasi_harmonic_expansion_at_300_K_1e-6_per_K": 5.2, "mean_gruneisen_parameter_at_300_K": 0.75, "mean_frequency_by_third_of_the_modes_cm-1": {"lowest": 111, "middle": 280, "highest": 382}, "gruneisen_parameter_by_third_of_the_modes": {"lowest": 0.0, "middle": 1.1, "highest": 1.3}, "part_of_mean_expansion_by_third_of_the_modes_1e-6_per_K": {"lowest": 0.0, "middle": 2.5, "highest": 2.6}, "thermal_pressure_at_300_K_MPa_per_K": 1.3, "zero_point_swelling_percent_of_volume": 0.47, "volume_at_300_K_Å3_per_atom": 20.45, "density_at_300_K_g_per_cm3": 3.87, "static_bulk_modulus_GPa": 88, "bulk_modulus_at_0_K_GPa": 87, "bulk_modulus_at_300_K_GPa": 86, "heat_capacity_at_constant_pressure_at_300_K_J_per_K_mol_atoms": 21.6, "specific_heat_at_300_K_J_per_g_K": 0.454, "calculated_wavevectors": [{"at": "q = (1/2, 0, 0)", "percent_of_zone": 25.0, "modes_as_cm-1_and_gruneisen_parameter": [[60, 0.3], [60, 0.3], [89, 1.2], [91, -0.6], [93, -0.5], [96, -0.5], [96, -0.5], [107, -0.3], [107, -0.3], [109, 0.1], [114, 0.0], [115, -0.2], [115, -0.2], [118, -0.2], [136, -0.2], [136, -0.2], [138, -0.1], [214, 0.97], [219, 0.97], [222, 0.96], [222, 0.96], [254, 0.88], [260, 0.92], [260, 0.92], [335, 1.34], [338, 1.32], [345, 1.34], [346, 1.35], [346, 1.35], [351, 1.41], [351, 1.41], [353, 1.44], [353, 1.44], [353, 1.36], [353, 1.36], [354, 1.44], [354, 1.44], [355, 1.24], [374, 1.14], [379, 1.24], [379, 1.24], [380, 1.25], [380, 1.31], [381, 1.29], [390, 1.09], [428, 1.4], [428, 1.4], [455, 1.24]]}, {"at": "q = (1/2, 1/2, 0)", "percent_of_zone": 50.0, "modes_as_cm-1_and_gruneisen_parameter": [[63, -0.1], [84, 0.4], [89, -0.4], [93, -0.4], [104, 0.1], [105, 0.1], [107, -0.4], [112, -0.2], [113, -0.1], [117, 0.1], [121, -0.2], [125, -0.1], [126, 0.9], [135, 0.2], [137, 0.1], [140, 0.2], [158, 0.3], [197, 0.97], [202, 0.98], [213, 1.03], [217, 1.02], [240, 0.91], [248, 0.88], [252, 0.94], [335, 1.31], [336, 1.32], [340, 1.33], [343, 1.35], [345, 1.3], [350, 1.34], [351, 1.38], [351, 1.45], [352, 1.41], [353, 1.42], [353, 1.37], [354, 1.35], [354, 1.45], [354, 1.38], [380, 1.17], [381, 1.24], [382, 1.19], [383, 1.26], [385, 1.29], [385, 1.3], [389, 1.1], [426, 1.41], [428, 1.4], [456, 1.25]]}, {"at": "W", "percent_of_zone": 25.0, "modes_as_cm-1_and_gruneisen_parameter": [[95, 0.0], [96, 0.0], [96, 0.1], [102, -0.1], [110, 0.2], [110, 0.3], [112, 0.2], [114, 0.1], [115, -0.1], [121, 0.1], [122, -0.1], [129, 0.1], [146, 0.3], [148, 0.3], [153, 0.2], [156, 0.5], [172, 1.03], [176, 0.98], [176, 1.01], [201, 0.96], [209, 1.1], [224, 0.9], [241, 0.94], [243, 0.94], [331, 1.3], [332, 1.31], [334, 1.3], [337, 1.26], [349, 1.36], [349, 1.36], [349, 1.35], [350, 1.36], [352, 1.44], [352, 1.41], [352, 1.38], [353, 1.43], [353, 1.46], [354, 1.4], [383, 1.13], [385, 1.14], [386, 1.22], [387, 1.18], [387, 1.29], [388, 1.25], [388, 1.29], [424, 1.42], [424, 1.42], [459, 1.25]]}]}, "structure": {"cell": {"a": 10.912}, "sites": [["Ga", "4a", 0, 0, 0], ["Ga", "24g", 0.0001, 0.25, 0.25], ["Al", "4b", 0.5, 0.5, 0.5], ["P", "16e", 0.375, 0.375, 0.375], ["P", "16e", 0.875, 0.875, 0.875]], "relaxed_in": "r²SCAN", "starting_structure": "an ordered model of a disordered alloy, made by putting other elements into a structure from the Materials Project or the Crystallography Open Database and relaxing it with the learned potential PET-OMat"}, "ground_state": {"method": "r²SCAN", "program": "dft", "energy_above_hull_meV_per_atom": 2, "magnetic_order": "none"}, "notes_on_the_results": {"notes": ["As a check, a set that samples the zone more coarsely (2 special wavevectors, in supercells of up to 32 atoms) gives a mean coefficient of 5.1 × 10⁻⁶/K and a mean Grüneisen parameter of 0.75. Both sets were chosen by the learned potentials PET-OMAD and PET-MAD, which give 4.6 and 6.1 × 10⁻⁶/K for the mean coefficient, on structures that the potentials relaxed and DFT didn't.", "In the coarser set of wavevectors, the Grüneisen parameters of the groups of modes differ by up to 0.05, and their mean frequencies by up to 4%.", "Modes with a negative Grüneisen parameter cancel 6% of what the rest adds to the mean coefficient. In the coarser set that share is 8%.", "In DFT the crystal has no imaginary mode at the wavevectors that were calculated for these numbers, near the volume that zero-point motion gives it. It is stable throughout the zone in the learned potentials PET-OMAD, PET-MAD and PET-OMat, on structures that the potentials relaxed and DFT didn't.", "A separate calculation of its harmonic spectrum, by frozen waves, found no imaginary mode at its own wavevectors."]}, "run_times": {"this_property": ["The learned potential PET-OMAD, relaxation, and quasi-harmonic phonons in supercells (16-atom unit cell): 39 s on 4 vCPUs (Intel Xeon).", "The learned potential PET-MAD, relaxation, and quasi-harmonic phonons in supercells (16-atom unit cell): 83 s on 4 vCPUs (AMD EPYC).", "The learned potential PET-OMat, relaxation, and quasi-harmonic phonons in supercells (16-atom unit cell): 65 s on 4 vCPUs (AMD EPYC).", "r²SCAN single point, 12 runs (16 atoms, 4×4×4 k-mesh): 12 to 16 s each on 4 vCPUs (AMD EPYC), summing to 2.9 min.", "r²SCAN single point, 96 runs: from 19 s (32 atoms, 32 k-points) to 2.0 min (64 atoms, 3×3×3 k-mesh, 534 eV cutoff) on 16 vCPUs, summing to 60 min.", "Together these used 16 vCPU-hours."]}}